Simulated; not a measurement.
{"defect": "interstitial Cl", "place": "1.9 Å from the electrode's outer plane at interface 1", "stack": "amorphous SiO₂ between Ru(0001) electrodes with 1.1 more O per nm²", "series": ["Interstitial Cl, in a stack of amorphous SiO₂ between Ru(0001) electrodes with 1.1 more O per nm², by its depth", "Interstitials at interface 1, in a stack of amorphous SiO₂ between Ru(0001) electrodes with 1.1 more O per nm², by the element", "Interstitial Cl at the interface, for amorphous SiO₂ between electrodes, by the electrode"], "model": "The clean cell has 185 atoms and an area of 95 Å², with sides of 9.8 and 9.8 Å. It repeats the electrode and the oxide with no vacuum, so it's a shorted capacitor with two interfaces, whose outer planes of metal are 21.1 Å apart. The electrode is 5 atomic planes of hcp Ru(0001). It has r²SCAN's lattice. The oxide has 1 O atom beyond its formula for each interface. The learned potential PET-MAD melted the oxide and cooled it over 19 ps to its bulk's density, with springs that kept the electrode whole, the silica fully bonded and the layers from mixing. r²SCAN took the lowest of 2 such stacks, tried 14 local disturbances on it (none of the last round lowered it by over 0.06 eV), and relaxed its atoms and period. A later switch of two bonds lowered it by 0.7 eV, and is included. It is one model, and a real interface has many structures. A barrier comes from a straight line through the oxide's inner potentials, extended towards the metal, though in a glass they can bend. ", "method": "Plane-wave PAW DFT in our DFT code, with waves that fade out about a cutoff of 510 eV and end at 561, a shifted 2×2×1 k-mesh and 0.2 eV of Gaussian smearing, extrapolated to none. The meta-GGA r²SCAN relaxed all the atoms. The screened hybrid HSE06, the meta-GGA LAK and the GGA PBEsol are single points on its structures. Each functional's last run had a search for lower electronic states, and a free spin unless a note says otherwise. A hybrid gives the oxide the widest gap of these, and is the least suited to the metal. The learned potential PET-MAD tried it in 14 voids of this region, and relaxed 25 more starts around the best. r²SCAN relaxed 4 of the resulting forms. Before r²SCAN's lowest form was chosen, another learned potential relaxed 64 distortions of the best so far, and r²SCAN relaxed 3 of the new forms that it gave. The lattice is the clean stack's. Every formation energy includes r²SCAN's step to a 4×4×1 mesh, which is +0.03 eV. The oxide's band edges are its bulk's in the same functional, lined up by the potential at its inner atoms. A glass's lie in the tails of its bands. The cell is neutral, so any charge on the defect comes from the electrodes, whose Fermi level sets it. Every value is for this cell's 10.5 × 10¹³ defects per cm², with no correction to a lone defect. Inside the oxide that density favours smaller charges, lowers a positive defect's levels and raises a negative one's. No value has vibrations or temperature.", "known_errors": "Against 10 measured barriers for electrons, in stacks with stoichiometric interfaces, HSE06 was 1.34 eV off on average (42% of their size), mostly too low. That failed our check, as it did no better between like cases than predicting no change. Against 8 measured barriers for electrons, in stacks with oxidised interfaces, HSE06 was 0.80 eV off on average (25% of their size), mostly too low. That failed our check, as it did no better between like cases than predicting no change. A defect's shift of the barrier had the measured sign in 9 of 9 cases in HSE06, as a median over sites, though 7 of those medians were under 0.1 eV. No formation energy or size of a shift was checked. Where this model's barriers differ from a real gate's, a defect inside the oxide can take another charge there, and its energy differs by about its charge times that. In r²SCAN, doubling the cell's area (at one k-point) lowered the formation energies of charged defects inside the oxide by 0.07 to 0.21 eV in HfO₂ (four cases, averaging 3.5% of their mean size) and by 0.4 to 0.5 eV in SiO₂ (three, 23%). It moved two in amorphous Al₂O₃ by −0.1 and +0.7 eV, the second of which had rebuilt the small cell's glass, and two at an interface by up to 0.06 eV. A harder search, from other random starts, agreed within 0.02 eV in 22 of 23 sampled cases, and lowered one O vacancy in a glass by 1.4 eV (23%). Both used only PET-MAD. Further starts from another learned potential lowered 5 of 50 cases by over 0.1 eV, by a median of 0.4 eV (19%) and up to 4.8, and the method says whether this case had those. No search annealed, so a lower form can still be missed, above all in a glass.", "notes": ["With a free spin HSE06 makes a false magnet of this electrode (0.32 μB on its average atom), so its values here have no spin."], "conventions": "A formation energy exchanges atoms with Cl₂ molecules. Edges and peaks count from the Fermi level, and the near atoms' places from the defect, with z rising through the oxide from interface 1 to 2. The barrier runs from the Fermi level to the oxide's conduction edge. The bands' shift fades towards a far electrode because the two are shorted. The barrier's shift follows that of the bands back to the nearer interface, and a positive one raises the electrode's effective work function. A peak is one in the density of Kohn–Sham states on the oxide's atoms near the defect, between −5 and +2.8 eV, and isn't a charge transition level. An orbital of both spins that lay wholly on those atoms would count as two states.", "formation_energy_eV": {"HSE06": -2.8, "LAK": -2.61, "r²SCAN": -2.76, "PBEsol": -2.75}, "electron_barrier_of_the_clean_interface_eV": {"HSE06": 3.34, "LAK": 2.76, "r²SCAN": 3.07, "PBEsol": 2.79}, "shift_of_that_barrier_eV": {"HSE06": -0.02, "LAK": -0.02, "r²SCAN": -0.04, "PBEsol": -0.07}, "agreement_of_the_functionals": {"formation_energy": "the same sign in all, with a spread of 0.19 eV, or 7% of its mean size", "shift_of_the_barrier": "within 0.02 eV of zero in some, with a spread of 0.05 eV"}, "relaxed_structure": {"r²SCAN": {"bonds_angstrom": {"Cl186": {"Ru68": 2.47, "Ru69": 2.47, "Ru65": 2.48}}, "largest_move_of_a_host_atom_angstrom": {"within 5 Å": 0.05, "beyond": 0.03}, "near_atoms_angstrom": {"Cl186": [0.0, 0.0, 0.0], "Ru68": [-0.34, 1.5, -1.93], "Ru69": [-1.1, -1.07, -1.94], "Ru65": [1.51, -0.44, -1.92], "O76": [1.9, -1.07, 2.53], "Ru72": [-3.04, 0.84, -1.93], "Ru64": [2.28, 2.19, -1.94], "Ru66": [0.79, -3.07, -1.94], "Ru55": [-1.5, 0.43, -3.99], "Ru51": [1.14, 1.08, -3.99], "O181": [-2.44, 3.54, 0.07], "Ru52": [0.39, -1.54, -4.0], "O167": [0.35, -3.16, 3.04], "Si157": [1.22, -2.01, 3.72], "Ru71": [-2.25, 3.43, -1.91], "O78": [-0.38, 1.1, 4.38], "Ru73": [-3.74, -1.73, -1.93]}}}, "other_minima_without_the_electronic_search": {"r²SCAN": [{"eV_higher": 0.06, "bonded_to": "three Ru"}, {"eV_higher": 0.13, "bonded_to": "three Ru"}]}, "electrons": {"HSE06": {"oxide_edges_nearest_the_defect_in_the_clean_stack_eV": {"valence": -4.13, "conduction": 3.34}, "those_edges_as_the_layer_of_defects_shifts_them_eV": {"valence": -4.15, "conduction": 3.33}, "peaks_that_it_adds_in_that_gap": "none found", "bader_electrons_gained_by_the_electrode": -0.47, "bader_charges": {"Cl186": -0.46, "Ru68": 0.1, "Ru69": 0.09, "Ru65": 0.08}, "their_changes_from_the_clean_stack": {"Ru68": 0.13, "Ru69": 0.13, "Ru65": 0.13}, "shift_of_the_oxide's_bands_eV_by_distance_from_that_interface": {"5 Å": -0.02, "8 Å": -0.02, "11 Å": -0.02, "14 Å": -0.01, "17 Å": -0.01}}, "LAK": {"oxide_edges_nearest_the_defect_in_the_clean_stack_eV": {"valence": -3.46, "conduction": 2.76}, "those_edges_as_the_layer_of_defects_shifts_them_eV": {"valence": -3.47, "conduction": 2.75}, "peaks_that_it_adds_in_that_gap": "none found", "bader_electrons_gained_by_the_electrode": -0.53, "bader_charges": {"Cl186": -0.52, "Ru68": 0.11, "Ru69": 0.1, "Ru65": 0.09}, "their_changes_from_the_clean_stack": {"Ru68": 0.15, "Ru69": 0.15, "Ru65": 0.14}, "spin_on_the_near_atoms_muB": 0.0, "shift_of_the_oxide's_bands_eV_by_distance_from_that_interface": {"5 Å": -0.01, "8 Å": -0.01, "11 Å": -0.01, "14 Å": -0.01, "17 Å": -0.01}}, "r²SCAN": {"oxide_edges_nearest_the_defect_in_the_clean_stack_eV": {"valence": -3.29, "conduction": 3.07}, "those_edges_as_the_layer_of_defects_shifts_them_eV": {"valence": -3.32, "conduction": 3.04}, "peaks_that_it_adds_in_that_gap": "none found", "bader_electrons_gained_by_the_electrode": -0.47, "bader_charges": {"Cl186": -0.46, "Ru68": 0.11, "Ru69": 0.1, "Ru65": 0.09}, "their_changes_from_the_clean_stack": {"Ru68": 0.13, "Ru69": 0.14, "Ru65": 0.13}, "spin_on_the_near_atoms_muB": 0.0, "shift_of_the_oxide's_bands_eV_by_distance_from_that_interface": {"5 Å": -0.03, "8 Å": -0.03, "11 Å": -0.02, "14 Å": -0.02, "17 Å": -0.01}}, "PBEsol": {"oxide_edges_nearest_the_defect_in_the_clean_stack_eV": {"valence": -2.84, "conduction": 2.79}, "those_edges_as_the_layer_of_defects_shifts_them_eV": {"valence": -2.89, "conduction": 2.73}, "peaks_that_it_adds_in_that_gap": "none found", "bader_electrons_gained_by_the_electrode": -0.41, "bader_charges": {"Cl186": -0.4, "Ru68": 0.1, "Ru69": 0.09, "Ru65": 0.08}, "their_changes_from_the_clean_stack": {"Ru68": 0.12, "Ru69": 0.12, "Ru65": 0.11}, "spin_on_the_near_atoms_muB": 0.0, "shift_of_the_oxide's_bands_eV_by_distance_from_that_interface": {"5 Å": -0.05, "8 Å": -0.05, "11 Å": -0.04, "14 Å": -0.03, "17 Å": -0.02}}}, "in_a_second_code": {"about": "r²SCAN single points in VASP at 600 eV, on the same structures and 2×2×1 mesh, with and without spin, and with its own molecules' energies and our DFT code's step to the denser mesh.", "formation_energy_eV": -2.76, "shift_of_the_barrier_eV": -0.03}, "run_times": ["survey of an interstitial's places with the learned potential PET-MAD (186 atoms): 136 s on 16 vCPUs (AMD EPYC).", "search of the defect's forms with the learned potential PET-MAD (186 atoms): 265 s on 16 vCPUs (AMD EPYC).", "relaxation with r²SCAN in our DFT code, 8 runs (185 to 186 atoms): 147 to 527 s each on 16 vCPUs (AMD EPYC, Intel Xeon, Intel Xeon 6975P-C).", "single point with r²SCAN in our DFT code, 4 runs (185 to 186 atoms): 195 to 972 s each on 16 vCPUs (AMD EPYC, AMD EPYC 9755).", "relaxations with a learned potential, and not DFT (186 atoms): 9 s on one shared H100.", "single point with HSE06 in our DFT code (185 atoms): 1,002 s on one H200.", "single point with HSE06 in our DFT code, 2 runs (185 to 186 atoms): 46 to 47 s each on one H100.", "single point with LAK in our DFT code, 2 runs (185 to 186 atoms): 747 to 2,579 s each on 16 vCPUs (AMD EPYC, AMD EPYC 9755).", "single point with PBEsol in our DFT code, 2 runs (185 to 186 atoms): 274 to 828 s each on 16 vCPUs (AMD EPYC, AMD EPYC 9755)."]}